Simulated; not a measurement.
{"formula": "CaAu2Zn2Ga", "space_group": "P-3m1", "property": "plasma frequency and Fermi velocity", "method": {"name": "r²SCAN", "program": "The DFT code and BoltzTraP2 26.3.1", "known_error": "In our tests on 28 metals, its plasma frequencies missed the measured ones by 13% in the median and were mostly too high, most of all in the magnets Fe and FeSn, at 1.7 and 2.6 times the measured."}, "notes": ["BoltzTraP2 interpolated the bands from 572 irreducible k-points. The sums over the Fermi surface are at 300 K, without spin–orbit coupling. The plasma frequency is Drude's, unscreened. All electrons are taken to have one mean free path λ, which isn't calculated. Correlations that make electrons heavier are left out."], "values": {"plasma_frequency_eV": 6.87, "rms_fermi_velocity_1e5_m_per_s": 10.4, "resistivity_times_mean_free_path_1e-16_ohm_m2": 11.3, "lowest_plasma_frequency_eV": 4.88, "highest_plasma_frequency_eV": 7.67, "resistivity_times_mean_free_path_along_best_axis_1e-16_ohm_m2": 9.56, "resistivity_times_mean_free_path_along_worst_axis_1e-16_ohm_m2": 18.0}, "structure": {"cell": {"a": 4.422, "c": 6.759}, "sites": [["Ca", "1a", 0, 0, 0], ["Au", "2d", "1/3", "2/3", 0.2881], ["Zn", "2d", "1/3", "2/3", 0.7034], ["Ga", "1b", 0, 0, 0.5]], "relaxed_in": "r²SCAN", "starting_structure": "a calculated one from the Alexandria database"}, "ground_state": {"method": "r²SCAN", "program": "dft", "energy_above_hull_meV_per_atom": 89, "magnetic_order": "none"}, "notes_on_the_results": {"notes": ["The plasma frequency is 7.67 eV in the ab plane and 4.88 along c, with a root mean square of 6.87. On their own k-mesh, these sums have 0.32 states per eV and atom at the Fermi level.", "The resistivity times λ is 9.56 × 10⁻¹⁶ Ω m² in the ab plane and 18.0 along c, with a harmonic mean of 11.3."]}, "run_times": {"this_property": ["r²SCAN single point with band energies, 2 runs (6 atoms, 450 k-points): 13 s (bands at 82 k-points) and 23 s (bands at 238 k-points) on 4 vCPUs (AMD EPYC).", "r²SCAN single point with band energies, 3 runs (6 atoms, 450 k-points): from 8 s (bands at 572 k-points) to 14 s (bands at 320 k-points) on 16 vCPUs (AMD EPYC), summing to 34 s.", "BoltzTraP2, band interpolation and Boltzmann transport, 3 runs (6 atoms, 5 bands): from 10 s (238 irreducible k-points) to 18 s (572 irreducible k-points) on 4 vCPUs (AMD EPYC), summing to 41 s.", "Together these used 14 vCPU-minutes."]}}